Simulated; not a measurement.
{"property": "XPS core-level shifts at a defect", "host": "β-Si₃N₄", "formula": "Si3N4", "space_group": "P6_3/m", "defect": "Ge on a site of Si next to an interstitial H", "symbol": "Ge_Si–H_i(+1)", "charge": 1, "series": ["Core-level shifts of Ge in β-Si₃N₄", "Core-level shifts of the host's atoms around a guest on a site of Si next to an interstitial H in β-Si₃N₄"], "method": "Every value is calculated by DFT, and not measured, in the plane-wave PAW program VASP 6.6.1. The cell has 168 sites, on a lattice from r²SCAN in our DFT code, with one mean-value k-point, a cutoff of 410 eV, a finer grid for the density than usual and the PAW files Ge_d_GW, H, N and Si_GW. The start is the lowest state of this charge in an earlier search of many sites, shapes and spins, in r²SCAN and HSE06. Its relaxation is in the meta-GGA r²SCAN, as a closed shell. That state's bonds, charges and core levels are used to choose at most three atoms, within 5.5 Å of the defect. On that structure, r²SCAN, the screened hybrid HSE06 and the GGA PBEsol give each one's binding energy as the difference of two total energies (ΔSCF), without and with a whole core hole. Its electron leaves the cell, the valence electrons relax, and the atoms and the other core electrons are held. The hole has no spin, and there is no spin–orbit coupling. Such an energy holds a constant of the PAW file, so only its shift is given, from a reference in the same supercell. Our own code aligns each cell with the perfect one by its far atoms' core levels, and takes out the potential of a charged defect's images, as Kumagai and Oba's point charges (Phys. Rev. B 89, 195205) in the crystal's calculated static permittivity. Bader charges are from critic2, with the smooth valence density summed in the whole density's basins, so they can differ from all-electron ones. The warm-ups start from neutral atoms' density, which in a charged cell draws a harmless warning from VASP's mixer (BRMIX).", "definitions": "A positive shift is to a higher binding energy. It's that between two peaks of one sample, with one Fermi level, in the limit of few defects. A defect that moves the Fermi level also moves all the peaks together, which isn't counted. A charged defect's own potential is counted, with no screening by free carriers or by a nearby defect of the other sign. The initial-state part is from the Kohn–Sham core level in the ground state, and the screening part is the rest, which is negative where the electrons screen the hole better than at the reference. The final state is the one that an SCF with a closed shell reached, and there are no satellites, widths or intensities. Few atoms lie beside a dilute defect, so a shift doesn't show that its peak could be seen. A small v is a vacancy.", "lab_check": "This method missed its lab check, whose mark was a mean miss of 25%. On 36 shifts of a host's atom with one or two known bonds changed, r²SCAN's mean miss was 0.63 eV, or 56% of the measured shifts' mean size (59% in HSE06 and 52% in PBEsol). Of the 34 that were measured at 0.3 eV or more, it gave 33 the right sign and 1 almost no shift, but it gave the smaller shift of Si–H in silicon the wrong sign. All are lines of O, C, Si, Ge or As, so no metal's line was checked, and none was measured at a lone defect in a bulk crystal. They are of the same bond at a surface, at an interface or in a film, where its strain, screening and charge differ. Our shift was too large in 13 of the 14 where our defect was charged (mostly O–H), and too small in 15 of the 22 where it was neutral. On 6 shifts between two forms of a guest, mostly in heavily doped or implanted samples, r²SCAN's mean miss was 2.55 eV (89%), with every sign right. Most of that miss is from two shifts in SiO₂ between forms of opposite charge, which it made about 2.5 times too large.", "known_error": "In our tests in r²SCAN, a cell about twice as large moved 35 shifts at 16 charged defects by a mean 0.02 eV (1.5% of their mean size) and at most 0.08, and 12 shifts at 6 neutral ones by a mean 0.04 eV (6%) and at most 0.15, at a deep defect in silicon. A cutoff of 600 eV with harder PAW files for the light elements moved 20 shifts by a mean 0.01 eV (0.7%). Like atoms' core levels in the perfect cells differ by up to 0.04 eV, and mostly by under 0.01, so a shift of under 0.1 eV means little. Searching 61 defects again, with three times the random moves, found a lower state at 7 of their 183 stable charges (4%).", "notes": ["H has no core level.", "In our tests on a few gas molecules, the frozen core of this PAW file for Si made Si 2p shifts about 10% larger than all-electron ΔSCF's in PySCF with bonds to F or Cl, and about 20% with bonds to O."], "lines": [{"line": "Ge 2p", "atom": "Ge1", "which": "the defect's own Ge", "neighbours_in_r²SCAN": "4 N at 1.79 to 1.92 Å", "Bader_charge_in_r²SCAN_e": 2.17, "against": "the line of Ge_Si(0) in the same crystal", "shift_eV": {"r²SCAN": 0.9, "HSE06": 0.92, "PBEsol": 0.86}, "agreement_between_methods": "The three methods agree on the sign. They span 0.06 eV, or 7% of their mean size.", "parts_in_r²SCAN_eV": {"initial_state": 0.91, "screening": -0.01}, "alignment_and_images_included_in_r²SCAN_eV": 0.44, "reference_sites_in_r²SCAN": [{"neighbours": "4 N at 1.82 Å", "Bader_charge_e": 2.19}]}, {"line": "N 1s", "atom": "N3", "which": "an N that is bonded to H, and is on or near a site of its own, 1.1 Å from the nearest part of the defect", "neighbours_in_r²SCAN": "1 H at 1.08 Å, 2 Si at 1.81 to 1.82 Å and 1 Ge at 1.92 Å", "Bader_charge_in_r²SCAN_e": -1.95, "against": "the line of N on the same kind of site in the perfect crystal", "shift_eV": {"r²SCAN": 2.17, "HSE06": 2.2, "PBEsol": 2.05}, "shift_from_the_mean_line_of_all_its_sites_eV": {"r²SCAN": 1.86, "HSE06": 1.9, "PBEsol": 1.77}, "agreement_between_methods": "The three methods agree on the sign. They span 0.15 eV, or 7% of their mean size.", "parts_in_r²SCAN_eV": {"initial_state": 2.3, "screening": -0.13}, "alignment_and_images_included_in_r²SCAN_eV": 0.43, "reference_sites_in_r²SCAN": [{"share": 0.75, "neighbours": "3 Si at 1.73 to 1.74 Å", "Bader_charge_e": -2.33, "shift_from_the_mean_eV": 0.1}, {"is_this_atom's": true, "share": 0.25, "neighbours": "3 Si at 1.73 Å", "Bader_charge_e": -2.33, "shift_from_the_mean_eV": -0.3}]}, {"line": "Si 2p", "atom": "Si8", "which": "of the Si at and around the defect, the one with the largest initial-state shift, which is on or near a site of its own, 2.2 Å from the nearest part of the defect", "neighbours_in_r²SCAN": "4 N at 1.70 to 1.81 Å", "Bader_charge_in_r²SCAN_e": 3.1, "against": "the line of Si in the perfect crystal", "shift_eV": {"r²SCAN": 0.88, "HSE06": 0.9, "PBEsol": 0.85}, "agreement_between_methods": "The three methods agree on the sign. They span 0.05 eV, or 6% of their mean size.", "parts_in_r²SCAN_eV": {"initial_state": 0.89, "screening": -0.01}, "alignment_and_images_included_in_r²SCAN_eV": 0.42, "reference_sites_in_r²SCAN": [{"neighbours": "4 N at 1.73 to 1.74 Å", "Bader_charge_e": 3.11}]}], "structure_in_r²SCAN": {"shape": "One Ge lies on a 4-fold site of Si, with 4 N at 1.79 to 1.92 Å and 1 H at 2.25 Å. One H lies between the sites, with 1 N at 1.08 Å. Those two atoms are 2.25 Å apart.", "largest_force_eV_per_Å": 0.02, "triplet_above_the_closed_shell_at_this_structure_and_k_point_eV": 5.11, "nearest_and_most_shifted_atoms": {"columns": "atom, x, y and z (Å from the defect's middle), Bader charge (e), and initial-state shift (eV; Ge 2p, N 1s and Si 2p) from its own site in the perfect crystal, or for one of the defect's own atoms from its reference", "rows": ["Ge1 -0.867 -0.362 0.617 +2.17 +0.91", "H2 0.867 0.362 -0.616 +0.48 –", "N3 0.897 0.375 0.459 -1.95 +2.30", "N4 0.823 0.343 -2.247 -2.29 +1.09", "N5 -1.657 0.150 2.144 -2.08 +0.80", "N6 -0.569 -2.140 0.600 -2.10 +0.71", "N7 -1.652 0.140 -0.938 -2.09 +0.81", "Si8 1.050 2.176 0.608 +3.10 +0.89", "Si9 2.315 -0.751 0.606 +3.10 +0.88", "Si10 2.233 -0.712 -2.325 +3.11 +0.66", "Si11 1.029 2.093 -2.325 +3.11 +0.66", "N12 1.840 2.586 -0.864 -2.33 +0.66", "N13 2.247 -1.653 -0.860 -2.33 +0.68", "Si14 -0.795 -0.352 -2.350 +3.11 +0.59", "Si15 -0.775 -0.342 3.540 +3.12 +0.42", "N16 3.646 0.319 0.597 -2.33 +0.57", "N17 -0.564 2.757 0.600 -2.33 +0.69"]}, "references": {"Ge_Si(0)": "One Ge lies on a 4-fold site of Si, with 4 N at 1.82 Å."}, "primitive_cell_Å": ["0.0000 0.0000 -2.9061", "3.8027 -6.5865 0.0000", "-7.6055 0.0000 0.0000"], "supercell_matrix": [[0, 2, 1], [0, 1, -1], [-4, -1, 0]], "nearest_image_Å": 13.2}, "run_times": ["r²SCAN relaxation in VASP, with core levels and a triplet's single point, 2 runs (168 to 169 atoms): 577 to 635 s each on 16 vCPUs (AMD EPYC).", "r²SCAN relaxation of the perfect cell in VASP, with core levels (168 atoms): 312 s on 16 vCPUs (AMD EPYC).", "r²SCAN single point in VASP, and its Bader charges in critic2, 3 runs (168 to 169 atoms): 423 to 515 s each on 16 vCPUs (AMD EPYC).", "r²SCAN single points without a core hole and with each, in VASP, from a semilocal warm-up, 4 runs (168 to 169 atoms): 261 to 731 s each on 16 vCPUs (AMD EPYC, Intel Xeon).", "HSE06 single point without a core hole, in VASP, from a semilocal warm-up, 3 runs (168 to 169 atoms): 697 to 997 s each on 16 vCPUs (AMD EPYC, Intel Xeon).", "HSE06 single point with a core hole, in VASP, from a semilocal warm-up, 7 runs (168 to 169 atoms): 630 to 1,192 s each on 16 vCPUs (AMD EPYC, Intel Xeon).", "PBEsol single points without a core hole and with each, in VASP, from a semilocal warm-up, 4 runs (168 to 169 atoms): 326 to 483 s each on 16 vCPUs (AMD EPYC).", "PBEsol single point without a core hole, in VASP, from a semilocal warm-up (168 atoms): 283 s on 16 vCPUs (AMD EPYC)."]}